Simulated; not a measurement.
{"formula": "C12H19BO3", "space_group": "P-1", "property": "Bader charges", "method": {"name": "r²SCAN+rVV10, with Bader's analysis of the density", "program": "our DFT code", "known_error": "In our tests on over 100 crystals, our DFT code's and VASP's mean charges of an element differed by 0.01 e in the median, and by about 0.3 e at most, in perchlorates, where our DFT code's match a calculation with all the electrons."}, "notes": ["Sites are numbered by element in the order of the structure's list, and are given only where an element's atoms differ by 0.05 e or more.", "A Bader charge is not an oxidation state: in a salt it's usually smaller, and in an alloy it also counts how the atoms share the space.", "Our own script averages the atoms' charges, and gives any maximum of the density on a bond between two like atoms of a non-metal or metalloid to those atoms.", "The remaining notes are on the crystal's structure and ground state.", "In a crystal of molecules, the gap in r²SCAN+rVV10 was typically 35 to 45% narrower than by G₀W₀ in our tests."], "structure": {"cell": {"a": 4.989, "b": 9.796, "c": 12.622, "alpha": 76.7, "beta": 83, "gamma": 73.85}, "sites": [["C", "2i", -0.0223, 0.1674, 0.4038], ["C", "2i", 0.0444, 0.3076, 0.3411], ["C", "2i", 0.0706, 0.479, 0.8198], ["C", "2i", 0.1417, 0.6166, 0.7533], ["C", "2i", 0.2093, 0.2654, 0.9771], ["C", "2i", 0.2275, 0.9982, 0.128], ["C", "2i", 0.2445, 0.8709, 0.2063], ["C", "2i", 0.2663, 0.4053, 0.9115], ["C", "2i", 0.3905, 0.0903, 0.1354], ["C", "2i", 0.4163, 0.0744, 0.7031], ["C", "2i", 0.4325, 0.9467, 0.779], ["C", "2i", 0.4224, 0.8304, 0.292], ["H", "2i", 0.0194, 0.0872, 0.3523], ["H", "2i", -0.0087, 0.2816, 0.0104], ["H", "2i", 0.0213, 0.3824, 0.3958], ["H", "2i", 0.0811, 0.4041, 0.766], ["H", "2i", 0.1467, 0.4933, 0.1469], ["H", "2i", 0.1256, 0.6915, 0.8079], ["H", "2i", 0.0854, 0.0262, 0.0635], ["H", "2i", 0.1048, 0.118, 0.4742], ["H", "2i", 0.1145, 0.801, 0.2004], ["H", "2i", 0.2425, 0.8136, 0.5664], ["H", "2i", 0.1633, 0.3436, 0.5827], ["H", "2i", 0.2531, 0.183, 0.927], ["H", "2i", 0.2637, 0.2847, 0.3101], ["H", "2i", 0.2506, 0.4791, 0.9666], ["H", "2i", 0.2698, 0.5317, 0.4534], ["H", "2i", 0.2764, 0.0999, 0.6377], ["H", "2i", 0.3612, 0.5902, 0.7219], ["H", "2i", 0.31, 0.8733, 0.7741], ["H", "2i", 0.4831, 0.3814, 0.8777], ["B", "2i", 0.4393, 0.6889, 0.3797], ["O", "2i", 0.2241, 0.6233, 0.3991], ["O", "2i", 0.3328, 0.376, 0.558], ["O", "2i", 0.3926, 0.2169, 0.0649]], "relaxed_in": "r²SCAN+rVV10", "starting_structure": "a measured one from the Crystallography Open Database"}, "values": {"mean_charges_e": {"C": 0.02, "H": 0.08, "B": 2.3, "O": -1.35}, "charges_of_unlike_sites_e": {"C1": -0.01, "C2": 0.04, "C3": 0.02, "C4": 0.03, "C5": 0.46, "C6": -0.03, "C7": -0.04, "C8": 0.04, "C9": 0.52, "C10": -0.05, "C11": -0.01, "C12": -0.69, "H1": 0.01, "H2": 0.02, "H3": -0.01, "H4": 0.0, "H5": 0.0, "H6": -0.02, "H7": 0.05, "H8": 0.0, "H9": 0.05, "H10": -0.01, "H11": 0.64, "H12": 0.03, "H13": 0.0, "H14": 0.01, "H15": 0.64, "H16": 0.04, "H17": -0.01, "H18": 0.07, "H19": 0.01, "O1": -1.45, "O2": -1.44, "O3": -1.16}, "mean_basin_volumes_Å3": {"C": 9.5, "H": 6.2, "B": 2.0, "O": 16.7}}, "ground_state": {"method": "r²SCAN+rVV10", "program": "our DFT code", "energy_above_hull_meV_per_atom": 122, "magnetic_order": "none"}, "notes_on_the_results": {"notes": ["The remaining notes are on the crystal's structure and ground state.", "Its volume ends 9% smaller than in the measured structure from which it began. The calculation leaves out thermal and zero-point expansion."]}, "run_times": {"this_property": ["Our DFT code, r²SCAN+rVV10 single point with Bader charges (70 atoms, 80 k-points): 50 s on 16 vCPUs (Intel Xeon)."]}}